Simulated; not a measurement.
{"formula": "AgSbO3", "space_group": "R-3", "property": "band gap", "method": {"name": "HSE06, without phonons or spin–orbit coupling, but for the values that name the coupling", "program": "dft", "known_error": "In our tests on 80 compounds of Cu or Ag, HSE06 missed the measured gap by 0.35 eV on average, and was usually too narrow."}, "notes": ["HSE06's band edges were sought on its k-mesh, at points where the ground state's bands lie at or near their edges, and where its own levels pointed to a narrower gap. So a place that symmetry doesn't fix is usually taken from those bands, and is only rough.", "The change that spin–orbit coupling makes to the gap is from HSE06 made self-consistent with it.", "Coordinates of k are in the reciprocal axes of the conventional cell.", "The remaining notes are on the crystal's structure and ground state.", "A real form can lie above another if it is made at high pressure or temperature. DFT can also misrank two forms, as r²SCAN puts rutile above anatase, and hcp Co above bcc."], "values": {"band_gap_eV": 1.82, "gap_type": "indirect, but nearly direct", "valence_top_at": "near k = (0.28, −0.09, 0.53)", "conduction_bottom_at": "Γ", "least_direct_gap_eV": 1.85, "least_direct_gap_at": "Γ", "band_gap_with_spin_orbit_eV": 1.79, "least_direct_gap_with_spin_orbit_eV": 1.81}, "measured": ["The measured optical gap is 2.5 eV, at room temperature, by spectroscopic ellipsometry, on a pressed pellet, taken here to be of the form with space group R-3 (Oudah et al., Inorganic Chemistry, 2024).", "A measured optical gap includes the effect of vibrations, which usually narrow it, by as much as 1 eV in the widest gaps. The exciton's binding lowers it too, and only some calculations include that. It can lie above a calculated one where the gap is indirect or forbidden, or where it is read from a Tauc plot, which depends on the kind of transition that is assumed.", "Measured: band gap 2.5 eV (ilmenite, ceramic, 300 K, spectroscopic ellipsometry).", "Measured on AgSbO3 (Fd-3m): band gap 2.3 eV (powder, spectroscopic ellipsometry).", "Measured on AgSbO3 (Fd-3m): optical gap 2.3 eV (at room temperature, by spectroscopic ellipsometry, on a polished pressed pellet)."], "structure": {"cell": {"a": 5.341, "c": 16.773}, "sites": [["Ag", "6c", 0, 0, 0.1392], ["Sb", "6c", 0, 0, 0.3371], ["O", "18f", 0.0068, 0.3883, 0.9333]], "relaxed_in": "r²SCAN", "starting_structure": "a calculated one from the Materials Project"}, "ground_state": {"method": "r²SCAN", "program": "dft", "energy_above_hull_meV_per_atom": 19, "band_gap_eV": 0.67, "band_gap_with_spin_orbit_eV": 0.63, "magnetic_order": "none"}, "notes_on_the_results": {"notes": ["The remaining notes are on the crystal's structure and ground state.", "The crystal lies 19 meV per atom above another structure of this formula, a measured one (COD 4336321) in space group Fd-3m."]}, "run_times": {"this_property": ["HSE06 single point with band energies, 2 runs (10 atoms, bands at 1 k-point): 9 s (25 k-points) and 19 s (100 k-points) on 16 vCPUs (AMD EPYC).", "HSE06+SOC single point with band energies (10 atoms, 25 k-points, bands at 1 k-point): 47 s on 16 vCPUs (AMD EPYC).", "Together these used 20 vCPU-minutes."]}}